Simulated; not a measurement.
{"formula": "Hf2FeZn", "space_group": "P4/mmm", "property": "orbital make-up of the electronic states", "method": {"name": "r²SCAN, with Löwdin's projections of the states", "program": "our DFT code", "known_error": "In our tests on 61 crystals, our DFT code and VASP agreed within 0.05 eV on a centre and 1 point on a share nine times in ten, but another choice of orbitals often changes a share by 10 to 60% of itself, and typically moves a centre by 0.1 eV, or by 0.3 for an early metal's d and 0.7 for a metal's p."}, "notes": ["Our DFT code projects the states on free atoms' orbitals, made orthogonal by Löwdin's method, and our own script averages over energy, so counts and shares are approximate.", "A shell's centre is the mean energy of the middle 80% of its filled states, over all its element's atoms, and its marks are the means around their 10% and 90% points. Its count includes its share of the bonds, so a formally empty shell has one too.", "In our tests against measurement (in arXiv:1505.05245 and arXiv:2007.11150), r²SCAN put the d states of Zn and Cd 1.6 to 3.2 eV too high.", "Energies are from the Fermi level, and states are counted down to −12 eV, or −17 for Hf 5d and Zn 3d. A shell may have gaps between its marks, so its centre is a mean and needn't be a level. Weight in a distant band can pull a mark far out, and the centre too.", "Densities of states are of both spins, and are converged to about 5%, except beside narrow peaks and in dips. Those at the Fermi level are averaged over about 0.1 eV, so beside a steep edge they take in its tail.", "The rest of the states lies in shells that aren't named, such as most elements' outer s, or in no orbital, as between the atoms. Most metals' empty p shells aren't projected on, so their neighbours' counts and shares take in part of that weight.", "These states are calculated without spin–orbit coupling, which would split Hf 5d.", "The remaining notes are on the crystal's structure and ground state.", "r²SCAN puts the magnetic metals Cr, Fe and Co too low in energy beside many of their compounds, so one that has been made can seem unstable, most of all where that element is among its competing phases.", "r²SCAN can give a metal moments that are too large, or that the real one lacks, and can choose the wrong order."], "values": {"filled_shells": {"Hf 5d": {"electrons_per_atom": 3.3, "centre_eV": -2.16, "lower_mark_eV": -4.8, "upper_mark_eV": -0.5}, "Fe 3d": {"electrons_per_atom": 6.9, "centre_eV": -1.78, "lower_mark_eV": -3.1, "upper_mark_eV": -0.6}, "Zn 3d": {"electrons_per_atom": 9.9, "centre_eV": -7.34, "lower_mark_eV": -7.5, "upper_mark_eV": -7.2}}, "states_at_the_fermi_level_per_eV_per_atom": 0.57, "mean_states_per_eV_per_atom_in_ranges_from_the_fermi_level": {"−1.5 to 0 eV": 0.99, "−0.3 to 0 eV": 0.6, "0 to 0.3 eV": 0.47, "0 to 1.5 eV": 0.55}, "shares_at_the_fermi_level_percent": {"Hf 5d": 61, "Fe 3d": 23, "Zn 3d": 1, "the rest": 15}, "states_at_the_fermi_level_per_eV_per_atom_of_its_element": {"Hf 5d": 0.69, "Fe 3d": 0.53, "Zn 3d": 0.021}}, "structure": {"cell": {"a": 3.234, "c": 6.458}, "sites": [["Hf", "2g", 0, 0, 0.2352], ["Fe", "1c", 0.5, 0.5, 0], ["Zn", "1d", 0.5, 0.5, 0.5]], "relaxed_in": "r²SCAN", "starting_structure": "a calculated one from the Alexandria database"}, "ground_state": {"method": "r²SCAN", "program": "our DFT code", "energy_above_hull_meV_per_atom": 27, "magnetic_order": "ferromagnetic"}, "repeats": [{"of": "the analysis of the shells", "report": ["Our own script projected VASP's r²SCAN states of our DFT code's structure on free atoms' orbitals, made orthogonal by Löwdin's method, so counts and shares are approximate.", "Filled states per atom, of the shells that this analysis covers, with their centre, and in brackets their mean energies around the 10% and the 90% mark: Hf 5d, 3.3 electrons at −2.15 eV (−4.70 to −0.49); Fe 3d, 6.9 electrons at −1.78 eV (−3.11 to −0.64); Zn 3d, 9.9 electrons at −7.35 eV (−7.50 to −7.17).", "Energies are from the Fermi level, and states are counted down to −12 eV, or −17 for Hf 5d and Zn 3d. A shell may have gaps between its marks, and a little weight in a distant band can pull either one far out."]}, {"of": "the analysis of the Fermi level", "report": ["Our own script projected VASP's r²SCAN states of our DFT code's structure on free atoms' orbitals, made orthogonal by Löwdin's method, so counts and shares are approximate.", "States at the Fermi level, per eV and per atom of each element: Hf 5d 0.698, Fe 3d 0.529 and Zn 3d 0.019. So the states there are 61% Hf 5d, 23% Fe 3d, 1% Zn 3d and 15% in other orbitals.", "All the states, of both spins, per eV and atom: 0.573 at the Fermi level. Below it they average 0.605 over 0.3 eV and 0.996 over 1.5 eV, and above it 0.470 and 0.554.", "Within 1.5 eV of the Fermi level, and averaged over about 0.1 eV, that density is highest (1.37) at −0.95 eV, and stays above half of that from −2.58 to −0.28 eV, which reaches beyond those 1.5 eV. It is lowest (0.33) at +0.35 eV."]}], "notes_on_the_results": {"notes": ["Within 1.5 eV of the Fermi level the density of states, per eV and atom and averaged over about 0.1 eV, is highest (1.37) at −0.95 eV. It stays above half of that from −2.58 to −0.28 eV, which reaches beyond those 1.5 eV. Within 1.5 eV of the Fermi level it is lowest (0.33) at +0.35 eV."]}, "run_times": {"this_property": ["Our DFT code, r²SCAN single point with density of states (4 atoms, 726 k-points, 4,000-point k-mesh for the density of states, spin-polarised): 61 s on 4 vCPUs (AMD EPYC)."]}}